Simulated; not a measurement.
{"formula": "Y5Sb4S", "space_group": "I4/m", "property": "surface energy and work function", "of": {"face": "(0 0 1)", "termination": "Y5Sb4S, with Y5Sb4S at 3.04 Å beneath it as cut"}, "method": {"name": "r²SCAN+rVV10 on a slab", "program": "dft", "known_error": "In our r²SCAN tests, work functions were 0.2 eV too low on average and up to 0.7 (37 faces of 16 crystals), and five elements' mean surface energies within 21% of measurement; compounds' are untested."}, "notes": ["The surface stress is rough: in our test on one face of a metal, it went from 0.8 to 1.9 N/m with the mesh and the thickness.", "The cut breaks 8.7 Y–Sb (3.04 Å) and 2.2 Y–S (3.04 Å) bonds per nm², for the two new faces together.", "The slab is bare and stoichiometric. A learned potential (PET-OMat) chose its cut and starting positions, from which r²SCAN+rVV10 relaxed it. A reconstruction may have been missed, and no other thickness was tried.", "The values leave out spin–orbit coupling."], "values": {"surface_energy_J_per_m2": 0.7, "work_function_eV": 3.64, "tensile_surface_stress_averaged_over_directions_N_per_m": 1.2, "outer_atoms_move_out_from_slab_middle_A": {"Y": -0.18, "Sb": 0.2, "S": -0.22}}, "structure": {"cell": {"a": 9.569, "c": 6.084}, "sites": [["Y", "2a", 0, 0, 0], ["Y", "8h", 0.2115, 0.4015, 0], ["Sb", "8h", 0.0954, 0.6989, 0], ["S", "2b", 0, 0, 0.5]], "relaxed_in": "r²SCAN+rVV10", "starting_structure": "a calculated one from the Alexandria database", "slab": {"atoms": 40, "thickness_A": 12.2, "surface_cell": {"a": 9.57, "b": 9.57, "gamma": 90.0}}}, "ground_state": {"method": "r²SCAN+rVV10", "program": "dft", "energy_above_hull_meV_per_atom": 23, "magnetic_order": "none"}, "run_times": {"this_property": ["The learned potential PET-OMat, first guess at the structure, which DFT may not use (10 atoms): 16 s on 4 vCPUs (Intel Xeon).", "The learned potential PET-OMat, screening and relaxations of candidate slabs, 3 runs (at most 112 atoms): from 41 s (1 face) to 4.9 min (14 faces) on 16 vCPUs (AMD EPYC), summing to 6.8 min.", "r²SCAN+rVV10 relaxation in a fixed cell, 5 runs (cell with vacuum): from 29 s (40 atoms, 16 k-points, 5 steps) to 2.3 min (60 atoms, 12 k-points, 4 steps) on 16 vCPUs, summing to 6.0 min.", "r²SCAN+rVV10 single point (40 atoms, 36 k-points, cell with vacuum): 4 s on one H100 GPU.", "r²SCAN+rVV10 single point, 8 runs: from 30 s (20 atoms, 81 k-points, cell with vacuum) to 2.7 min (60 atoms, 27 k-points, cell with vacuum) on 16 vCPUs (Intel Xeon), summing to 9.4 min.", "Together these used 6.0 vCPU-hours and 4 s of an H100.", "These runs were for 5 cuts of its faces together."]}}